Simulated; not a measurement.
{"formula": "MoSeS", "space_group": "R3m", "property": "point defect", "of": {"defect": "Mo vacancy"}, "method": {"name": "r²SCAN+rVV10 supercell at one k-point, searched from several starting structures in PBEsol, corrected for its size, and set against HSE06's band edges", "program": "VASP 6.6.1, with our DFT code for the band edges and the permittivity, and pydefect 0.10.1 for the correction", "known_error": "This sort of defect wasn't checked systematically, but donors' levels deeper than 0.1 eV were 0.4 eV from measured ones on average, and anion vacancies' 0.6 eV; formation energies were 0.5 eV off for Schottky and Frenkel pairs, nearly all in halides, and a like calculation of neutral oxygen vacancies was 0.8 eV off."}, "notes": ["Charges from +2 to −4 were calculated, in a supercell of 48 atoms whose images lie 9.8 Å apart. There, at one mean-value k-point, away from Γ, VASP relaxed 50 defect structures with PBEsol, and then, with r²SCAN+rVV10, the best at each charge that the defect held. A relaxation stops, often at its first step in the second functional, once it is predicted to gain under 4 meV more in the first or 8 meV in the second, and that gain is counted. One that runs out of steps may have up to 50 meV left. The size correction (after Kumagai and Oba) uses a static permittivity of 6.6 to 16.0 by axis."], "caution": "Some of these results are doubtful; see the notes after them.", "values": {"host_band_gap_eV": 1.37, "stable_charges": [0, -1, -2, -3], "further_charges_may_be_stable": true, "transition_levels": [{"charges": "0/-1", "above_valence_band_eV": 0.35, "below_conduction_band_eV": 1.01}, {"charges": "-1/-2", "above_valence_band_eV": 0.73, "below_conduction_band_eV": 0.64}, {"charges": "-2/-3", "above_valence_band_eV": 1.15, "below_conduction_band_eV": 0.22}], "formation_energy_with_fermi_level_at_valence_band_top_eV": {"+2": 5.04, "+1": 4.31, "0": 4.23, "-1": 4.59, "-2": 5.32, "-3": 6.47, "-4": 8.02}, "formation_energy_with_fermi_level_in_mid_gap_eV": 3.9, "growth_for_these_energies": {"favours_the_defect": "most", "chemical_potentials_from_elements_at_0_K_eV": {"Mo": -2.27}, "in_equilibrium_with": ["the phases into which the crystal would decompose, in its place", "elemental Se", "solid MoS₂ from the Materials Project", "solid Mo₃Se₄S₂ from our own calculations"]}, "opposite_growth": {"chemical_potentials_from_elements_at_0_K_eV": {"Mo": 0.0}, "in_equilibrium_with": ["the phases into which the crystal would decompose, in its place", "elemental Mo"], "adds_to_formation_energy_eV": 2.27}, "unpaired_electrons": {"0": 2, "-1": 1, "-2": 0, "-3": 1}, "capture_of_a_carrier": {"charge_before": -2, "captures": "hole", "zero_phonon_line_eV": 0.73, "relaxation_energy_eV": 0.06, "mean_phonon_energy_meV": null, "huang_rhys_factor": null, "classical_barrier_to_nonradiative_capture_eV": null, "emission_peak_if_radiative_eV": 0.67, "emission_width_at_300_K_eV": 0.13}}, "structure": {"cell": {"a": 3.24, "c": 19.014}, "sites": [["Mo", "3a", 0, 0, 0], ["Se", "3a", 0, 0, 0.4223], ["S", "3a", 0, 0, 0.2534]], "relaxed_in": "r²SCAN+rVV10", "starting_structure": "a calculated one from the Open Quantum Materials Database"}, "ground_state": {"method": "r²SCAN+rVV10", "program": "our DFT code", "energy_above_hull_meV_per_atom": 7, "magnetic_order": "none"}, "notes_on_the_results": {"notes": ["Aligned by the mean electrostatic potential, HSE06's valence-band top lies 0.24 eV below r²SCAN+rVV10's, and its conduction-band bottom 0.19 eV above r²SCAN+rVV10's, whose gap is 0.94 eV with the supercell's settings. Unless it is said below, a deep level stays put while those edges move, so its depth changes by that edge's shift.", "No positive state was found to be stable in the gap (though the crossing (+1/0) lies only 0.08 eV inside the valence band).", "At a charge of −3, with one unpaired electron and 81% of the atoms' spin on six Mo and two Se, its 3 nearest S (at first 2.41 Å away) move about 0.1 Å outwards, and its 3 nearest Se (at first 2.52 Å away) move by up to 0.2 Å outwards and 0.2 Å inwards. At a charge of −2, its 3 nearest S (at first 2.41 Å away) move about 0.1 Å outwards, and its 3 nearest Se (at first 2.52 Å away) move by up to 0.2 Å outwards and 0.3 Å inwards. At a charge of −1, with one unpaired electron and 77% of the atoms' spin on four Mo and one Se, its 3 nearest S (at first 2.41 Å away) move about 0.1 Å outwards, and its 3 nearest Se (at first 2.52 Å away) move by up to 0.1 Å outwards and 0.2 Å inwards. At a charge of 0, with two unpaired electrons and 76% of the atoms' spin on two Mo, three Se and two S, its 3 nearest S (at first 2.41 Å away) move by up to 0.2 Å outwards and 0.1 Å inwards, and its 3 nearest Se (at first 2.52 Å away) move about 0.1 Å inwards.", "These energies put the crystal 7 meV per atom above its competing phases of other formulas, which is within the functional's error, so it is taken as level with them, which narrows the chemical potentials' range or fixes them.", "At a charge of −2 the defect can capture a hole from the valence-band top, which frees 0.73 eV. The atoms then move, by 2.1 amu^½ Å in mass-weighted distance, and give 0.06 eV to phonons, so the emission peaks at 0.67 eV. They relax too little within the cell for the phonons' energy to be told from noise, but by a classical estimate the band is 0.13 eV wide at half its height at 300 K. As it came, that energy is 22 meV, for a Huang–Rhys factor of 2.6, which is only for information. The two states' parabolas cross 1.9 eV up, which is the classical barrier to capture without light. Any error in HSE06's gap passes into these energies. With so little relaxation the barrier can't be told from noise either. In our tests in GaN, this method's emission peaks were 0.15 to 0.9 eV too low.", "At a charge of −2 or above, the vacancy's holes can bond the anions around it in many ways. So further starting structures brought those anions together, or moved one towards the empty site. The most promising new structures, if any, were also relaxed in r²SCAN+rVV10, and count where it finds them clearly lower. A still lower one isn't ruled out. That near the conduction-band bottom, and at so high a charge, (−2/−3) may not lie in the gap at all, given the error of the correction for the cell's size. Not every starting structure settled in the search for a distortion that traps a hole at a charge of −4, so a lower state at a charge of −3 may have been missed.", "The closed shell at a charge of −4 didn't come out stable, but may be, since in r²SCAN the size correction and the valence-band top's move to HSE06's come to over two thirds of its level's height.", "The size correction reaches 3.5 eV, so the energy at a charge of −3 and −4 is less sure. Each charge's spin was chosen at a k-point that splits degenerate levels, and in PBEsol unless another came close there, so a higher one may be the true one.", "The remaining notes are on the crystal's structure and ground state.", "At its size, the gap in r²SCAN+rVV10 is typically 20 to 40% too narrow, by our tests, and can be under half the real one."]}, "run_times": {"this_property": ["Our DFT code, r²SCAN single point, 2 runs (3 atoms): 4 s (196 k-points) and 4 s (722 k-points) on 4 vCPUs (AMD EPYC).", "Our DFT code, r²SCAN single point with band energies, 3 runs (3 atoms): from 3 s (196 k-points, bands at 37 k-points) to 7 s (432 k-points, bands at 4 k-points) on 4 vCPUs (AMD EPYC), summing to 15 s.", "Our DFT code, HSE06 single point with band energies (3 atoms, 432 k-points, bands at 3 k-points): 31 s on 16 vCPUs (AMD EPYC).", "Our DFT code, r²SCAN DFPT Γ-point phonons, permittivity and Born charges with their ground state (3 atoms, 338 k-points, further k-points of its own for the field's response): 37 s on 4 vCPUs (AMD EPYC).", "pydefect, finite-size charge corrections, 56 runs: 2 to 4 s each on 4 vCPUs, summing to 2.5 min.", "Its runs, timed or not, include those on the perfect crystal, and any on an element, but not those behind its hull of competing phases."]}}